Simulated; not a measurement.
{"formula": "BiSeI", "space_group": "Pnma", "property": "the gap and the moments in a hybrid functional", "method": {"name": "a hybrid functional, starting from the crystal as relaxed in r²SCAN+rVV10", "program": "dft", "settings": {"hybrid": "PBE0"}, "run_in": "PBE0", "as_run": ["The DFT code calculated the crystal as relaxed in r²SCAN+rVV10, with no atom moved, in PBE0, which has 25% exact exchange at every range, with the rest of exchange and correlation from PBE."], "in_general": "Bands and any moments are made self-consistent in the hybrid from the ground state's magnetic order, with atoms held and without spin–orbit coupling. The less a crystal screens, the more exact exchange it needs. In our tests against 125 nonmagnetic solids' measured gaps, HSE06 was mostly nearer where PBE0 gave under 5 eV, which averaged 0.5 too wide. PBE0 was nearer above. Beyond 6.5 eV both fell short. The DFT code gives the levels and the moments, and our own scripts find the band edges among them.", "caveats": ["Spin–orbit coupling, which is left out, may narrow this gap. In our tests on 266 insulators with bismuth, pooled over methods from PBE and r²SCAN to hybrids and G₀W₀, it took 0.45 eV off the gap in the median, and up to 1.7."]}, "notes": ["The DFT code calculated the crystal as relaxed in r²SCAN+rVV10, with no atom moved, in PBE0, which has 25% exact exchange at every range, with the rest of exchange and correlation from PBE."], "values": {"band_gap_by_PBE0_in_eV": 2.78}, "structure": {"cell": {"a": 8.795, "b": 4.226, "c": 10.663}, "sites": [["Bi", "4c", 0.1256, 0.25, 0.1285], ["Se", "4c", 0.3313, 0.25, 0.4511], ["I", "4c", 0.0152, 0.25, 0.6735]], "relaxed_in": "r²SCAN+rVV10", "starting_structure": "a measured one from the Crystallography Open Database"}, "notes_on_the_results": {"notes": ["Band gap (PBE0): 2.78 eV, indirect, from a point near k = (0.01, 0, 0.42) to a point near k = (0.3, 0.01, 0.38). At their nearest, the two edges' k-points lie 0.21 Å⁻¹ apart. The least direct gap is 2.81 eV, at a point near k = (0.28, 0, 0.36). Spin–orbit coupling, which is left out, may narrow this gap. In our tests on 266 insulators with bismuth, pooled over methods from PBE and r²SCAN to hybrids and G₀W₀, it took 0.45 eV off the gap in the median, and up to 1.7. r²SCAN+rVV10's own gap is 1.81 eV, and its least direct gap is 1.84 eV. Here k is in the reciprocal axes of the conventional cell."]}, "run_times": {"this_calculation": ["PBE0 single point with band energies (12 atoms, 32 k-points, bands at 4 k-points): 51 s on 16 vCPUs (Intel Xeon)."]}}